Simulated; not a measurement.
{"formula": "Sr4PSe2Br", "space_group": "P2/m", "property": "effective masses", "method": {"name": "r²SCAN+rVV10 without spin–orbit coupling or phonons, as the bare bands' conductivity masses, averaged over each edge's carriers at 300 K", "program": "The DFT code and BoltzTraP2 26.3.1", "known_error": "In our tests against HSE06 with spin–orbit coupling, r²SCAN's mean masses were 8% off for the electrons of 12 semiconductors and 13% off for the holes of nine, which were mostly too light."}, "notes": ["A carrier's mass is the harmonic mean over directions.", "The distance to the next band is the least at one k-point, among the states within 0.1 eV of the edge."], "caution": "The crystal's structure or ground state is in some doubt; see the notes after the results.", "values": {"electron_mass_mₑ": 0.41, "electron_masses_by_direction_mₑ": {"along b": 0.3, "along [101]": 0.31, "along [10−1]": 1.4}, "electron_density_of_states_mass_mₑ": 0.51, "effective_density_of_conduction_states_at_300_K_per_cm3": 9.2e+18, "conduction_bottom_at": "Γ", "distance_to_the_next_conduction_band_eV": 0.81, "hole_mass_mₑ": 0.72, "hole_masses_by_direction_mₑ": {"along b": 0.3, "at 2° from [101]": 1.6, "at 2° from [10−1]": 4.5}, "hole_density_of_states_mass_mₑ": 1.1, "effective_density_of_valence_states_at_300_K_per_cm3": 2.8e+19, "valence_top_at": "Γ", "distance_to_the_next_valence_band_eV": 0.16}, "structure": {"cell": {"a": 7.626, "b": 4.434, "c": 7.641, "beta": 108.88}, "sites": [["Sr", "2m", 0.2571, 0, 0.7717], ["Sr", "2n", 0.243, 0.5, 0.233], ["P", "1a", 0, 0, 0], ["Se", "1e", 0.5, 0.5, 0], ["Se", "1g", 0.5, 0, 0.5], ["Br", "1f", 0, 0.5, 0.5]], "relaxed_in": "r²SCAN+rVV10", "starting_structure": "a calculated one from the Alexandria database"}, "ground_state": {"method": "r²SCAN+rVV10", "program": "dft", "energy_above_hull_meV_per_atom": 32, "magnetic_order": "none"}, "notes_on_the_results": {"notes": ["The remaining notes are on the crystal's structure and ground state.", "At its size, the gap in r²SCAN+rVV10 is typically 20 to 40% too narrow, by our tests, and can be under half the real one."]}, "run_times": {"this_property": ["r²SCAN+rVV10 single point with band energies, 5 runs (8 atoms, 36 k-points): from 8 s (bands at 72 k-points) to 14 s (bands at 320 k-points) on 16 vCPUs (Intel Xeon), summing to 58 s.", "r²SCAN+rVV10 single point with band energies (8 atoms, 36 k-points, bands at 40 k-points): 20 s on 4 vCPUs (Intel Xeon).", "BoltzTraP2, band interpolation and Boltzmann transport (8 atoms, 4 bands, 594 irreducible k-points): 32 s on 4 vCPUs (AMD EPYC).", "Together these used 19 vCPU-minutes."]}}